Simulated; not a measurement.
{"step": "Hf–O + H₂ → Hf–H + H–O", "site": "one of the stack's own Hf–O bonds", "place": "2.3 Å into the amorphous HfO₂ from interface 1, amorphous InGaZnO₄ under amorphous HfO₂", "stack": "amorphous HfO₂ on amorphous InGaZnO₄", "series": ["the step X–Y + H₂ → X–H + H–Y (X and Y are the bond's own atoms), at the bonds of one interface in a stack of amorphous HfO₂ on amorphous InGaZnO₄, at interface 1, amorphous InGaZnO₄ under amorphous HfO₂"], "model": "The clean cell has 260 atoms and is 11.0 × 11.0 Å in the plane. It repeats 14 Å of amorphous InGaZnO₄ and 12 Å of amorphous HfO₂, with no vacuum. The periodic stack has 14 Å of amorphous InGaZnO₄ and 12 Å of amorphous HfO₂, with two abrupt interfaces and no hydrogen. Both glasses were melted and quenched together, with walls to keep their cations from mixing, on the learned potential NEP89, and then annealed on the learned potential PET-MAD, while a restraint kept the layers from polarising along the normal. This one was chosen from 8 that r²SCAN relaxed, by their energies, gaps, built-in fields and odd coordinations. r²SCAN aged it by keeping whichever of 280 local disturbances lowered it, and relaxed its atoms and its period at a fixed area. It is one model of many possible local structures.", "method": "Plane-wave PAW DFT in our DFT code, with waves that fade out about a cutoff of 510 eV and end at 561, the one k-point (¼, ¼, ¼) and 0.01 eV of Gaussian smearing. A model of springs sketched routes for this step, with its possible partners and the sides from which they meet. A learned potential followed those, and proposed 3 routes. The meta-GGA r²SCAN took a single point at each one's top, and relaxed the ends of each, with all atoms free in a fixed lattice. It ran a climbing-image nudged elastic band of five inner images on 1 of them. The screened hybrid HSE06 then relaxed that route's ends and band again. The values in the double range-separated hybrid HISS are single points on HSE06's structures. The values in r²SCAN+rVV10 and the GGA RPBE are single points on r²SCAN's structures. The periodic images of each stage's fitted dipole are removed by this study's own model of layered dielectrics. Every functional's start, top and end were solved with a search for lower electronic states. This is one step at one site of one model, and another mechanism can be lower. The energies have no vibrations, tunnelling or temperature.", "known_errors": "Against 10 measured activation energies of H₂'s reaction with dangling bonds and of the H's loss, with zero-point terms, HSE06 was 0.35 eV off on average (16% of their size). That missed our marks, but beat predicting no change between like cases. The others' mean misses were: HISS 0.36 eV (17%), r²SCAN 0.39 eV (18%). At the Si and Ge of a channel, its barriers counted from H₂ in the gas were on average 0.33 eV too low (21%), and its energies to free an H atom 0.48 eV too high (18%). Some of the measured barriers count from H₂ dissolved in the oxide, which could move that first error by 0.1 eV (6%) either way. Those are all in Si, SiGe, SiC or SiO₂, and no other material's, passivant's or step's energy was checked. In 162 cases drawn at random, a wider search from another seed found a top over 0.1 eV lower in r²SCAN for 11, by up to 1.05 eV (65% of its barrier). In 124 cases, VASP's r²SCAN barrier on the same structures differed by 0.01 eV on average (0.9%).", "conventions": "The reaction energy is the end's less the start's. Each is this route's own local minimum, with the reactants or the products side by side, and their lowest form can lie well under it. Atoms keep their numbers in the clean stack, but for added ones and the site's own H, which follow those, and z runs across the layers. Each near atom is given in one periodic image, so a bond may cross the cell's edge. An IAO charge is an atom's charge in our DFT code's intrinsic atomic orbitals.", "bonds_in_HSE06": {"broken": ["H261–H262"], "formed": ["O136–H262"]}, "barrier_eV": {"HSE06": 0.37, "HISS": 0.45, "r²SCAN": 0.37, "r²SCAN+rVV10": 0.37, "RPBE": 0.36}, "reverse_barrier_eV": {"HSE06": 0.45, "HISS": 0.52, "r²SCAN": 0.35, "r²SCAN+rVV10": 0.34, "RPBE": 0.29}, "reaction_energy_eV": {"HSE06": -0.08, "HISS": -0.07, "r²SCAN": 0.02, "r²SCAN+rVV10": 0.03, "RPBE": 0.06}, "eV over the neutral site alone and H₂ in the gas": {"start": {"HSE06": 1.4, "HISS": 1.3, "r²SCAN": 1.3, "r²SCAN+rVV10": 1.18, "RPBE": 1.92}, "top": {"HSE06": 1.77, "HISS": 1.75, "r²SCAN": 1.68, "r²SCAN+rVV10": 1.55, "RPBE": 2.28}, "end": {"HSE06": 1.32, "HISS": 1.23, "r²SCAN": 1.32, "r²SCAN+rVV10": 1.21, "RPBE": 1.98}}, "agreement_of_the_functionals": {"spread_of_the_barrier": "0.09 eV, or 24% of HSE06's barrier", "all_give_the_reaction_energy_one_sign": false}, "paths": {"HSE06": {"distance_along_it_angstrom": [0.0, 0.33, 0.64, 0.97, 1.29, 1.69, 1.99], "uncorrected_energy_eV": [0.0, 0.03, 0.19, 0.37, 0.15, -0.05, -0.07], "lengths_angstrom": {"O136–H262": [2.01, 1.89, 1.63, 1.27, 1.03, 0.99, 0.99], "Hf173–H261": [2.08, 2.05, 2.02, 2.0, 1.97, 1.91, 1.89], "H261–H262": [0.77, 0.77, 0.79, 0.95, 1.3, 1.65, 1.77]}}, "r²SCAN": {"distance_along_it_angstrom": [0.0, 0.32, 0.66, 1.0, 1.31, 1.67, 1.98], "uncorrected_energy_eV": [0.0, 0.03, 0.2, 0.37, 0.21, 0.06, 0.02], "lengths_angstrom": {"O136–H262": [2.01, 1.89, 1.61, 1.25, 1.03, 0.99, 1.0], "Hf173–H261": [2.08, 2.05, 2.02, 2.0, 1.97, 1.92, 1.9], "H261–H262": [0.77, 0.77, 0.79, 0.97, 1.31, 1.64, 1.78]}}}, "hydrogen's_vibrations_in_r²SCAN": {"moving_atoms_with_all_others_held": ["H261", "H262"], "harmonic_modes_per_cm": {"start": [364, 632, 708, 963, 1587, 3905], "top": ["702i", 558, 1181, 1322, 1756, 1960], "end": [712, 873, 1128, 1177, 1968, 2945], "H₂ in the gas": [4437]}, "zero_point_energy_to_add_eV": {"barrier": {"H": -0.086, "D": -0.061}, "top_over_H₂_in_the_gas": {"H": 0.15, "D": 0.1}, "reverse_barrier": {"H": -0.126, "D": -0.089}, "reaction_energy": {"H": 0.04, "D": 0.028}}}, "rates": {"about": "Estimates as (kT/h) exp(−barrier/kT), with any zero-point term above, and with no entropy or tunnelling. They are for atoms that already lie as at that end, so the supply of a reactant isn't in them. A barrier under 0.15 eV has none, nor has a path with no top between its ends, or an end that is held or that lies over a dip. The isotope ratio is from the harmonic partition functions of the modes above. An error of 0.1 eV is a factor of 18 at 125 °C, and of 6 at 400 °C.", "forward at 125 °C": {"log10_per_second": {"HSE06": 9.3, "HISS": 8.3, "r²SCAN": 9.3, "r²SCAN+rVV10": 9.3, "RPBE": 9.5}, "spread_in_decades": 1.2, "rate_over_that_with_D_for_every_moving_H": 2.7}, "forward at 400 °C": {"log10_per_second": {"HSE06": 11.0, "HISS": 10.4, "r²SCAN": 11.0, "r²SCAN+rVV10": 11.0, "RPBE": 11.1}, "spread_in_decades": 0.7, "rate_over_that_with_D_for_every_moving_H": 2.1}, "reverse at 125 °C": {"log10_per_second": {"HSE06": 8.8, "HISS": 7.9, "r²SCAN": 10.1, "r²SCAN+rVV10": 10.2, "RPBE": 10.8}, "spread_in_decades": 2.9, "rate_over_that_with_D_for_every_moving_H": 3.0}, "reverse at 400 °C": {"log10_per_second": {"HSE06": 10.7, "HISS": 10.2, "r²SCAN": 11.5, "r²SCAN+rVV10": 11.5, "RPBE": 11.9}, "spread_in_decades": 1.7, "rate_over_that_with_D_for_every_moving_H": 2.1}}, "electrons_in_HSE06": {"gap of amorphous InGaZnO₄, eV": 2.62, "start": {"iao_charges": {"H261": 0.0, "H262": 0.12, "O136": -0.95, "Hf173": 1.44}}, "top": {"iao_charges": {"H261": -0.2, "H262": 0.26, "O136": -0.91, "Hf173": 1.44}, "localised orbitals over the valence edge of amorphous InGaZnO₄": [{"eV": 0.51, "spin": "both", "filling": 1.0, "largest_shares": {"H261": 0.19, "O243": 0.17, "O136": 0.15, "O214": 0.08}}]}, "end": {"iao_charges": {"H261": -0.29, "H262": 0.36, "O136": -0.85, "Hf173": 1.45}, "localised orbitals over the valence edge of amorphous InGaZnO₄": [{"eV": 0.86, "spin": "both", "filling": 1.0, "largest_shares": {"H261": 0.36, "O243": 0.19, "O214": 0.06}}]}}, "ends_in_HSE06": {"start": [{"atom": "H261", "bonds_angstrom": {"H262": 0.771, "Hf173": 2.083, "Hf160": 2.127}, "bond_angles_degrees": [87.6, 89.8, 163.2]}, {"atom": "H262", "bonds_angstrom": {"H261": 0.771}}, {"atom": "O136", "bonds_angstrom": {"Zn55": 1.97, "Hf173": 1.984, "Hf146": 2.292}, "bond_angles_degrees": [97.3, 112.4, 117.8]}, {"atom": "Hf173", "bonds_angstrom": {"O139": 1.946, "O136": 1.984, "O210": 2.043, "H261": 2.083, "O229": 2.141, "O89": 2.227}}], "end": [{"atom": "H261", "bonds_angstrom": {"Hf160": 1.892, "Hf173": 1.895}, "bond_angles_degrees": [164.2]}, {"atom": "H262", "bonds_angstrom": {"O136": 0.993}}, {"atom": "O136", "bonds_angstrom": {"H262": 0.993, "Zn55": 2.072, "Hf173": 2.078, "Hf146": 2.467}, "bond_angles_degrees": [93.5, 96.9, 104.8, 115.8, 116.7, 123.7]}, {"atom": "Hf173", "bonds_angstrom": {"H261": 1.895, "O139": 1.928, "O136": 2.078, "O210": 2.082, "O229": 2.157, "O89": 2.243}}]}, "near_atoms_in_HSE06_angstrom": {"start": {"H262": [-0.07, 0.36, 0.49], "H261": [0.07, 1.1, 0.67], "O136": [0.58, -0.65, -1.12], "O214": [-1.18, -0.92, 1.19], "Hf173": [1.5, 1.09, -0.85], "O64": [1.71, -1.15, 1.45], "Hf160": [-0.92, 0.83, 2.53], "Hf171": [-2.24, -1.48, -0.34], "O89": [-0.18, 2.51, -1.19], "O109": [-2.38, 0.25, -1.5], "O139": [2.31, 1.51, 0.87], "O232": [-2.31, 1.73, 1.1], "Zn55": [-0.05, -0.89, -2.96], "Hf146": [2.29, -1.99, -0.39], "O243": [-0.12, 2.75, 1.58], "Hf159": [0.1, -2.55, 1.93], "O229": [3.1, -0.23, -1.37], "O129": [-1.11, -3.29, 0.03], "O182": [-1.5, -2.26, -2.31], "O246": [1.09, 1.19, 3.23], "Hf172": [-1.52, 3.41, 0.31], "O84": [1.4, -3.08, -1.85], "O63": [-0.41, 0.93, -3.68], "O210": [2.62, 2.2, -2.15], "Hf167": [1.78, 3.26, 2.03]}, "top, those over 0.1 Å from the start": {"H262": [0.0, 0.0, 0.0], "H261": [0.06, 0.75, 0.58], "O136": [0.44, -0.62, -1.02], "Hf160": [-0.85, 0.82, 2.42], "O229": [2.98, -0.23, -1.4]}, "end, those over 0.1 Å from the start": {"H262": [-0.14, -0.61, -0.29], "H261": [0.22, 0.8, 0.72], "O136": [0.46, -0.63, -1.08], "O214": [-1.12, -0.94, 1.03], "Hf173": [1.46, 1.14, -0.66], "Hf160": [-0.78, 0.85, 2.33], "Hf171": [-2.36, -1.53, -0.37], "O139": [2.49, 1.56, 0.91], "Zn55": [-0.19, -0.9, -3.02], "O243": [-0.07, 2.86, 1.56], "O229": [2.96, -0.24, -1.37], "O246": [1.18, 1.24, 3.19]}}, "run_times": ["r²SCAN relaxation in our DFT code (260 atoms): 120 s on 16 vCPUs (AMD EPYC).", "r²SCAN single point with a search for lower states in our DFT code, 4 runs (260 to 262 atoms): 162 to 355 s each on 32 vCPUs (AMD EPYC, Intel Xeon).", "sketches of the reaction's routes from a model of springs: 3 s on 2 vCPUs (AMD EPYC).", "searches for saddles and their ends with a learned potential, and not DFT (262 atoms): 47 s on one shared H100.", "r²SCAN single point in our DFT code, 3 runs (262 atoms): 102 to 104 s each on 16 vCPUs (Intel Xeon).", "r²SCAN relaxation of a reaction's end in our DFT code, 6 runs (262 atoms): 179 to 405 s each on 16 vCPUs (AMD EPYC, Intel Xeon).", "r²SCAN elastic band in our DFT code (262 atoms): 597 s on 32 vCPUs (AMD EPYC).", "HSE06 relaxation in our DFT code (260 atoms): 395 s on 32 vCPUs (AMD EPYC).", "HSE06 single point with a search for lower states in our DFT code (260 atoms): 70 s on one H100.", "HSE06 relaxation of a reaction's end in our DFT code, 2 runs (262 atoms): 22 s each on one H200.", "HSE06 elastic band in our DFT code (262 atoms): 2,495 s on 60 vCPUs (Intel Xeon).", "HSE06 single point with a search for lower states in our DFT code, 3 runs (262 atoms): 58 to 65 s each on one H200.", "HISS single point with a search for lower states in our DFT code, 4 runs (260 to 262 atoms): 77 to 98 s each on one H200.", "RPBE single point with a search for lower states in our DFT code, 4 runs (260 to 262 atoms): 96 to 387 s each on 32 vCPUs (AMD EPYC, Intel Xeon).", "r²SCAN+rVV10 single point with a search for lower states in our DFT code, 4 runs (260 to 262 atoms): 98 to 220 s each on 32 vCPUs (AMD EPYC, Intel Xeon).", "r²SCAN displacements of hydrogen in our DFT code, 3 runs (262 atoms): 644 to 1,473 s each on 16 vCPUs (Intel Xeon)."]}